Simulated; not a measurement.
{"formula": "Zr2N2S", "space_group": "P-3m1", "property": "surface energy and band edges", "of": {"face": "(0 0 0 1)", "termination": "half a plane of S, with Zr at 1.91 Å beneath it as cut"}, "method": {"name": "r²SCAN on a slab, with HSE06 for the band edges that are marked so", "program": "dft", "known_error": "In our tests on ten faces, ionisation energies were on average 0.4 eV off in HSE06 and 0.8 in r²SCAN, and up to 1.1 and 1.7 too low (MgO), and seven faces' affinities 0.3 and 0.4 eV off on average, and up to 0.9 and 1.2; the surface energy is untested."}, "notes": ["The cut leaves half of one plane on each side, and a face that ends in a whole plane can have very different values.", "The cut breaks 26.5 Zr–S (2.83 Å) bonds per nm², for the two new faces together.", "The slab is bare and stoichiometric. A learned potential (PET-OMat) chose its cut and starting positions, from which r²SCAN relaxed it, with its middle held. A reconstruction may have been missed.", "The remaining notes are on the crystal's structure and ground state.", "A real form can lie above another if it is made at high pressure or temperature. DFT can also misrank two forms, as r²SCAN puts rutile above anatase, and hcp Co above bcc."], "structure": {"cell": {"a": 3.618, "c": 6.439}, "sites": [["Zr", "2d", "1/3", "2/3", 0.296], ["N", "2d", "1/3", "2/3", 0.6342], ["S", "1a", 0, 0, 0]], "relaxed_in": "r²SCAN", "starting_structure": "a measured one from the Crystallography Open Database", "slab": {"atoms": 30, "thickness_A": 19.3, "surface_cell": {"a": 3.62, "b": 6.27, "gamma": 90.0}}}, "values": {"surface_energy_J_per_m2": 1.15, "ionisation_energy_eV": 6.33, "electron_affinity_eV": 5.44, "ionisation_energy_hse06_eV": 6.69, "electron_affinity_hse06_eV": 5.27, "gap_at_face_eV": 0.89, "tensile_surface_stress_averaged_over_directions_N_per_m": -0.6, "outer_atoms_move_out_from_slab_middle_A": {"S": -0.19}}, "ground_state": {"method": "r²SCAN", "program": "dft", "energy_above_hull_meV_per_atom": 11, "magnetic_order": "none"}, "notes_on_the_results": {"notes": ["The remaining notes are on the crystal's structure and ground state.", "The crystal lies 11 meV per atom above another structure of this formula, a measured one (COD 4124514) in space group P6_3/mmc.", "At its size, the gap in r²SCAN is typically 20 to 40% too narrow, by our tests, and can be under half the real one."]}, "run_times": {"this_property": ["The learned potential PET-OMat, first guess at the structure, which DFT may not use (5 atoms): 9 s on 4 vCPUs (AMD EPYC).", "The learned potential PET-OMat, screening and relaxations of candidate slabs, 3 runs (at most 128 atoms): from 23 s (1 face) to 2.4 min (13 faces) on 16 vCPUs (AMD EPYC), summing to 3.2 min.", "r²SCAN relaxation in a fixed cell, 2 runs (15 k-points, cell with vacuum): 20 s (20 atoms, 7 steps) and 81 s (30 atoms, 6 steps) on 4 vCPUs (Intel Xeon 6975P-C).", "r²SCAN relaxation in a fixed cell, 4 runs (cell with vacuum): from 13 s (30 atoms, 15 k-points, 4 steps) to 60 s (50 atoms, 9 k-points, 8 steps) on 16 vCPUs (Intel Xeon), summing to 2.4 min.", "r²SCAN single point, 7 runs: from 9 s (10 atoms, 72 k-points) to 55 s (30 atoms, 18 k-points, cell with vacuum) on 4 vCPUs, summing to 2.7 min.", "r²SCAN single point, 5 runs (cell with vacuum): from 14 s (30 atoms, 24 k-points) to 34 s (40 atoms, 18 k-points) on 16 vCPUs (Intel Xeon), summing to 1.7 min.", "r²SCAN single point with band energies, 3 runs (cell with vacuum): from 29 s (40 atoms, 18 k-points, bands at 32 k-points) to 73 s (70 atoms, 9 k-points, bands at 20 k-points) on 16 vCPUs (Intel Xeon), summing to 2.2 min.", "r²SCAN single point with band energies, 2 runs (5 atoms, bands at 1 k-point): 4 s (243 k-points) and 4 s (144 k-points) on 4 vCPUs (AMD EPYC).", "HSE06 single point (5 atoms, 243 k-points): 8 s on 16 vCPUs (AMD EPYC).", "HSE06 single point, 3 runs (cell with vacuum): from 22 s (20 atoms, 8 k-points) to 67 s (30 atoms, 8 k-points) on 16 vCPUs (Intel Xeon), summing to 2.5 min.", "Together these used 3.6 vCPU-hours.", "These runs were for 3 cuts of its faces together."]}}